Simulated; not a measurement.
{"formula": "GdRh2Si2", "space_group": "I4/mmm", "property": "sound speeds, the Debye temperature, and rough estimates of the thermal conductivity", "method": {"name": "Christoffel's equation for sound, starting from the crystal as relaxed in r²SCAN", "program": "VASP 6.6.1", "run_in": "r²SCAN", "by_quantity": ["Debye temperature, longitudinal speed of sound, transverse speed of sound: r²SCAN, from the elastic constants"], "in_general": "The elastic constants, from strained cells in the ground state's own method, give the speeds and the Debye temperature. Cahill's model gives the conductivity of a glass, and Slack's formula a rough one for the crystal, with no scattering calculated and the anharmonicity guessed from Poisson's ratio. In our test on 51 measured crystals, with r²SCAN's elastic constants, Slack's was typically off by a factor of 2.6, either way. The ground state's own program gives the stresses. Our own scripts fit the elastic constants to them, and apply the published formulas."}, "values": {"longitudinal_sound_speed_of_a_polycrystal_in_km/s": 5.9, "shear_sound_speed_of_a_polycrystal_in_km/s": 3.43, "Debye_mean_of_the_sound_speeds_in_km/s": 3.8, "highest_sound_speed_in_any_direction_in_km/s": 6.29, "lowest_sound_speed_in_any_direction_in_km/s": 3.06, "acoustic_impedance_of_a_polycrystal_in_MRayl": 50.0, "Debye_temperature_from_the_elastic_constants_in_K": 444, "least_lattice_thermal_conductivity_at_300_K_by_Cahill's_model_in_W/(m_K)": 0.96, "lattice_thermal_conductivity_at_300_K_by_Slack's_formula_in_W/(m_K)": null}, "structure": {"cell": {"a": 4.051, "c": 10.015}, "sites": [["Gd", "2a", 0, 0, 0], ["Rh", "4d", 0, 0.5, 0.25], ["Si", "4e", 0, 0, 0.3765]], "relaxed_in": "r²SCAN", "starting_structure": "a calculated one from the Materials Project"}, "notes_on_the_results": {"notes": ["Sound, from the elastic constants by VASP's r²SCAN: in a polycrystal 5.90 km/s lengthwise and 3.43 in shear, from a bulk modulus of 162 GPa, a shear modulus of 99.8 GPa and a density of 8.47 g/cm³. Its acoustic impedance is 50.0 MRayl.", "The three waves' speeds in km/s are 5.75, 3.99 and 3.47 along a; 5.57, 3.47 and 3.47 along c. Over all directions they range from 3.06 to 6.29.", "Debye temperature: 444 K, from a mean speed of 3.80 km/s, which is over the single crystal's directions and weights the slowest waves most.", "Cahill's model gives 0.96 W/(m K) at 300 K for the conductivity that its lattice would have as a glass, which is roughly the least that it could have.", "In r²SCAN it is a metal, whose electrons carry and scatter heat, so Slack's estimate is left out."]}, "run_times": {"this_calculation": ["The learned potential PET-OMat, finite-difference Hessian to precondition DFT's relaxation, 5 runs (10 atoms): 10 to 13 s each on 4 vCPUs (AMD EPYC), summing to 59 s.", "VASP, r²SCAN relaxation in a fixed cell for the elastic constants, 5 runs (10 atoms, 1,176 k-points, spin-polarised, 3 steps): 23 to 79 min each on 32 vCPUs (AMD EPYC), summing to 3.5 h.", "Together these used 114 vCPU-hours."]}}